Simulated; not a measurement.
{"formula": "Cr3Rh", "space_group": "Pm-3n", "property": "orbital make-up of the electronic states", "method": {"name": "r²SCAN, with Löwdin's projections of the states", "program": "our DFT code", "known_error": "In our tests on 61 crystals, our DFT code and VASP agreed within 0.05 eV on a centre and 1 point on a share nine times in ten, but another choice of orbitals often changes a share by 10 to 60% of itself, and typically moves a centre by 0.1 eV, or by 0.3 for an early metal's d and 0.7 for a metal's p."}, "notes": ["Our DFT code projects the states on free atoms' orbitals, made orthogonal by Löwdin's method, and our own script averages over energy, so counts and shares are approximate.", "A shell's centre is the mean energy of the middle 80% of its filled states, over all its element's atoms, and its marks are the means around their 10% and 90% points. Its count includes its share of the bonds, so a formally empty shell has one too.", "Energies are from the Fermi level, and states are counted down to −12 eV, or −17 for Cr 3d. A shell may have gaps between its marks, so its centre is a mean and needn't be a level. Weight in a distant band can pull a mark far out, and the centre too.", "Densities of states are of both spins, and are converged to about 5%, except beside narrow peaks and in dips. Those at the Fermi level are averaged over about 0.1 eV, so beside a steep edge they take in its tail.", "The rest of the states lies in shells that aren't named, such as most elements' outer s, or in no orbital, as between the atoms. Most metals' empty p shells aren't projected on, so their neighbours' counts and shares take in part of that weight.", "The remaining notes are on the crystal's structure and ground state.", "r²SCAN puts the magnetic metals Cr, Fe and Co too low in energy beside many of their compounds, so one that has been made can seem unstable, most of all where that element is among its competing phases.", "r²SCAN can give a metal moments that are too large, or that the real one lacks, and can choose the wrong order."], "caution": "The crystal's structure or ground state is in some doubt; see the notes after the results.", "values": {"filled_shells": {"Cr 3d": {"electrons_per_atom": 5.0, "centre_eV": -2.12, "lower_mark_eV": -4.2, "upper_mark_eV": -0.5}, "Rh 4d": {"electrons_per_atom": 8.3, "centre_eV": -3.06, "lower_mark_eV": -4.5, "upper_mark_eV": -0.8}}, "states_at_the_fermi_level_per_eV_per_atom": 1.04, "mean_states_per_eV_per_atom_in_ranges_from_the_fermi_level": {"−1.5 to 0 eV": 1.23, "−0.3 to 0 eV": 1.05, "0 to 0.3 eV": 0.86, "0 to 1.5 eV": 0.71}, "shares_at_the_fermi_level_percent": {"Cr 3d": 71, "Rh 4d": 17, "the rest": 12}, "states_at_the_fermi_level_per_eV_per_atom_of_its_element": {"Cr 3d": 0.99, "Rh 4d": 0.7}}, "structure": {"cell": {"a": 4.747}, "sites": [["Cr", "6c", 0.25, 0, 0.5], ["Rh", "2a", 0, 0, 0]], "relaxed_in": "r²SCAN", "starting_structure": "a calculated one from the Materials Project"}, "ground_state": {"method": "r²SCAN", "program": "our DFT code", "energy_above_hull_meV_per_atom": 142, "magnetic_order": "antiferromagnetic"}, "notes_on_the_results": {"notes": ["Within 1.5 eV of the Fermi level the density of states, per eV and atom and averaged over about 0.1 eV, is highest (1.66) at −1.25 eV. It stays above half of that from −2.83 to +0.18 eV. Within 1.5 eV of the Fermi level it is lowest (0.31) at +1.10 eV.", "The remaining notes are on the crystal's structure and ground state.", "In its magnetic order, a distortion strains the crystal by up to 1.1%, which is averaged out in the structure that is given."]}, "run_times": {"this_property": ["Our DFT code, r²SCAN single point with density of states (8 atoms, 8×8×8 k-mesh, 14×14×14 k-mesh for the density of states, spin-polarised): 88 s on 16 vCPUs (Intel Xeon)."]}}